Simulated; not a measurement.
{"formula": "Ni3CoSe6", "space_group": "R3", "property": "band gap", "method": {"name": "HSE06, without phonons or spin–orbit coupling", "program": "dft", "known_error": "In our tests HSE06 left no gap in two magnets that are measured to have one of about 1 eV or more."}, "notes": ["The calculation keeps the crystal's symmetry, so it could miss a gap that needs orbitals or charges to order, or atoms to pair.", "The remaining notes are on the crystal's structure and ground state.", "Without a U, r²SCAN can turn an insulating sulfide or selenide with moments into a metal, as r²SCAN did GaV₄S₈ in our tests, though most such metals had no gap in HSE06 either.", "r²SCAN can give a metal moments that are too large, or that the real one lacks, and can choose the wrong order."], "caution": "Some of these results are doubtful; see the notes after them.", "values": {"band_gap_eV": 0.0, "sizes_of_the_largest_moments_within_atomic_spheres_μB": {"Ni": 1.21, "Co": 0.74, "Se": 0.12}}, "structure": {"cell": {"a": 6.119, "c": 15.954}, "sites": [["Ni", "3a", 0, 0, 0], ["Ni", "3a", 0, 0, 0.1949], ["Ni", "3a", 0, 0, 0.4981], ["Co", "3a", 0, 0, 0.6933], ["Se", "9b", 0.0037, 0.698, 0.5974], ["Se", "9b", 0.0245, 0.3553, 0.7624]], "relaxed_in": "r²SCAN", "starting_structure": "a calculated one from the Alexandria database"}, "ground_state": {"method": "r²SCAN", "program": "dft", "energy_above_hull_meV_per_atom": 64, "band_gap_eV": 0.0, "magnetic_order": "ferromagnetic", "kind_of_order_is_decided_in_this_method": false}, "notes_on_the_results": {"notes": ["Neither spin has a gap at the Fermi level in HSE06.", "The moments change markedly in HSE06: one on Ni is 1.08 μB, against 0.19 μB in r²SCAN.", "HSE06's run for the gap ends with other moments than the ground state's: the net moment per formula unit goes from 0.90 to 3.02 μB.", "The remaining notes are on the crystal's structure and ground state.", "The magnetic order is undecided, since the lowest states are too close to rank with confidence."]}, "run_times": {"this_property": ["HSE06 single point with band energies, 2 runs (10 atoms, 98 k-points, bands at 8 k-points, spin-polarised): 2.1 to 2.2 min each on 16 vCPUs (AMD EPYC).", "PBEsol+U single point, 6 runs (10 atoms, 16 k-points, spin-polarised): 8 to 19 s each on 4 vCPUs, summing to 77 s.", "PBEsol+U search for the lowest filling of the orbitals (10 atoms, 16 k-points, spin-polarised, light settings): 37 s on 4 vCPUs (Intel Xeon).", "Together these used 78 vCPU-minutes."]}}